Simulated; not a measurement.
{"formula": "Li4PbSnO6", "space_group": "C2", "property": "effective masses", "method": {"name": "r²SCAN without spin–orbit coupling or phonons, as the bare bands' conductivity masses, averaged over each edge's carriers at 300 K", "program": "The DFT code and BoltzTraP2 26.3.1", "known_error": "In our tests against HSE06 with spin–orbit coupling, r²SCAN's mean masses were 8% off for the electrons of 12 semiconductors and 13% off for the holes of nine, which were mostly too light."}, "notes": ["A carrier's mass is the harmonic mean over directions.", "The distance to the next band is the least at one k-point, among the states within 0.1 eV of the edge.", "Coordinates of k are in the reciprocal axes of the conventional cell.", "The remaining notes are on the crystal's structure and ground state.", "The gap in r²SCAN is typically 20 to 30% too narrow, by our tests."], "caution": "Some of these results are doubtful; see the notes after them.", "structure": {"cell": {"a": 5.389, "b": 9.347, "c": 5.264, "beta": 109.71}, "sites": [["Li", "2a", 0, 0, 0], ["Li", "2a", 0, 0.3123, 0], ["Li", "2a", 0, 0.6694, 0], ["Li", "2b", 0, 0.1578, 0.5], ["Pb", "2b", 0, 0.491, 0.5], ["Sn", "2b", 0, 0.8251, 0.5], ["O", "4c", 0.2381, 0.8269, 0.2625], ["O", "4c", 0.232, 0.6648, 0.7428], ["O", "4c", 0.2419, 0.9811, 0.7391]], "relaxed_in": "r²SCAN", "starting_structure": "a calculated one from the Open Quantum Materials Database"}, "values": {"electron_mass_mₑ": 0.51, "electron_masses_by_direction_mₑ": {"along b": 0.47, "at 2° from the normal to the bc plane": 0.48, "at 2° from c": 0.57}, "electron_density_of_states_mass_mₑ": 0.49, "effective_density_of_conduction_states_at_300_K_per_cm3": 8.6e+18, "conduction_bottom_at": "Γ", "distance_to_the_next_conduction_band_eV": 3.43, "hole_mass_mₑ": 2.9, "hole_masses_by_direction_mₑ": {"at 3° from the normal to the ab plane": 2.0, "along b": 3.4, "at 3° from a": 3.9}, "hole_density_of_states_mass_mₑ": 6.6, "effective_density_of_valence_states_at_300_K_per_cm3": 4.2e+20, "valence_top_at": "near k = (0.48, 0, −0.64)", "distance_to_the_next_valence_band_eV": 0.01}, "ground_state": {"method": "r²SCAN", "program": "dft", "energy_above_hull_meV_per_atom": 10, "magnetic_order": "none"}, "notes_on_the_results": {"notes": ["HSE06 puts the valence top at zone-boundary point k = (0, 1, 0), so the holes' masses may differ from these."]}, "run_times": {"this_property": ["r²SCAN single point with band energies, 5 runs (12 atoms, 80 k-points): from 10 s (bands at 260 k-points) to 16 s (bands at 320 k-points) on 16 vCPUs (AMD EPYC), summing to 60 s.", "r²SCAN single point with band energies (12 atoms, 80 k-points, bands at 1 k-point): 10 s on 4 vCPUs (AMD EPYC).", "BoltzTraP2, band interpolation and Boltzmann transport (12 atoms, 6 bands, 668 irreducible k-points): 14 s on 4 vCPUs (Intel Xeon).", "Together these used 18 vCPU-minutes."]}}